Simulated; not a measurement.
{"formula": "Th6TcIn2", "space_group": "P-62m", "property": "Bader charges", "method": {"name": "r²SCAN, with Bader's analysis of the density", "program": "our DFT code", "known_error": "In our tests on over 100 crystals, our DFT code's and VASP's mean charges of an element differed by 0.01 e in the median, and by about 0.3 e at most, in perchlorates, where our DFT code's match a calculation with all the electrons."}, "notes": ["Sites are numbered by element in the order of the structure's list, and are given only where an element's atoms differ by 0.05 e or more.", "A Bader charge is not an oxidation state: in a salt it's usually smaller, and in an alloy it also counts how the atoms share the space.", "Our own script averages the atoms' charges, and gives any maximum of the density on a bond between two like atoms of a non-metal or metalloid to those atoms.", "Electrons between the atoms, as in an electride, count as an atom's unless the density has a maximum there.", "The values leave out spin–orbit coupling."], "structure": {"cell": {"a": 8.891, "c": 3.819}, "sites": [["Th", "3f", 0.3942, 0, 0], ["Th", "3g", 0.7567, 0, 0.5], ["Tc", "1a", 0, 0, 0], ["In", "2d", "1/3", "2/3", 0.5]], "relaxed_in": "r²SCAN", "starting_structure": "a calculated one from the Open Quantum Materials Database"}, "values": {"mean_charges_e": {"Th": 0.72, "Tc": -1.73, "In": -1.28}, "charges_of_unlike_sites_e": {"Th1": 0.8, "Th2": 0.63}, "mean_basin_volumes_Å3": {"Th": 29.2, "Tc": 24.5, "In": 30.9}}, "ground_state": {"method": "r²SCAN", "program": "our DFT code", "energy_above_hull_meV_per_atom": 0, "magnetic_order": "none"}, "run_times": {"this_property": ["Our DFT code, r²SCAN single point with Bader charges (9 atoms, 468 k-points): 72 s on 4 vCPUs (Intel Xeon)."]}}